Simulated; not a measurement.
{"fragment": "AlBr", "formula": "AlBr", "face": "Mo(110)", "about": "Part of a network of reactions for the thermal atomic layer deposition of Mo on itself. The slab was cut from the crystal at rev-vdW-DF2's lattice (a = 3.149 Å), and is 6.7 Å thick, with its lowest 50% of atoms held. In rev-vdW-DF2's tests of this slab with Cl, CO and an adatom, a finer k-mesh than the energies' moved an energy of adsorption by up to 0.03 eV (1.5%), a wider cell (where the site was the same) by 0.02 eV (0.8%), and more held layers by 0.02 eV (0.9%), where the percentages are of those energies' mean size. ", "method": "Plane-wave PAW DFT. rev-vdW-DF2 made the structures and vibrations, from starts that learned potentials proposed, and r²SCAN+rVV10, optB88-vdW and RPBE are single points on those structures. optB88-vdW is close kin to rev-vdW-DF2, so their agreement shows little, and RPBE has no dispersion, so it binds large fragments too weakly. A star marks what is adsorbed. Each fragment is alone in its cell on a clean face, where a film that grows is crowded and rough. Energies are electronic, with no zero-point energy unless they say so. The slab is Mo64, with its lowest 32 atoms held, in a cell of 1.12 nm² by 25 Å, with a dipole correction. Its k-mesh is 2×2 shifted for structures and 3×3 for energies, which are extrapolated from a Gaussian smearing of 0.2 eV. Each energy had a search for lower electronic states. rev-vdW-DF2's also tested for a magnet, and the other methods have spin only where it found one. Free molecules and solids were relaxed in rev-vdW-DF2 too, in cells and meshes of their own, and each method has one cutoff for them and the slab. Atoms count as bonded within 1.22 times the sum of their covalent radii plus 0.1 Å, and hollows of different stacking aren't told apart. Wavenumbers are with the slab held still, so by the reduced mass the stretch of a bond to one of its atoms is too low, by up to about half where that atom is much the lighter.", "search": "The learned potential PET-MAD relaxed 40 starts, which were made by docking it at random sites. It then tried 16 changes to the lowest. Another learned potential relaxed 48 more starts. DFT relaxed 3 of the proposed structures.", "known_errors": ["Against 9 binding energies of H, O and small molecules on Ru, Rh and Ir, derived from measurements, the mean absolute error was 0.33 eV (29% of the mean size) in rev-vdW-DF2, 0.49 (43%) in r²SCAN+rVV10, 0.33 (29%) in optB88-vdW and 0.29 (25%) in RPBE. In rev-vdW-DF2, all of them were too strong. RPBE's error is mostly that of NH₃ and two alkanes, which it binds too weakly or not at all. In rev-vdW-DF2, 7 differences between them of over 0.2 eV (0.61 on average) were 25% off, and 100% had the right sign. So rev-vdW-DF2 missed our pass mark (0.2 eV and 25%, with differences under 50% off and 85% right in sign). Trends between faces are barely tested. No measured case had a halogen, a precursor or a large ligand, or was on Mo or a compound.", "In all 26 whole reactions that were checked against tabulated enthalpies (of metal halides, carbonyls and RuO₄), all four methods put the way from the gaseous precursor to the film too far uphill, by a mean 1.6 to 1.9 eV a molecule (47% to 57% of the mean size). Their spread doesn't show this error, and how it's shared among the steps is unknown.", "A random 75 early fragments were searched again, about three times as hard and from another seed. In rev-vdW-DF2 that found a state over 0.1 eV lower (3% of a mean formation energy) in 6 of them, by at most 0.8 eV. The larger ones among them had had about 50 to 65 starts on PET-MAD, where later ones have 112."], "first_starts_that_became_something_else_on_PET-MAD": {"Al* + Br*": 27}, "adsorption_energy_eV": {"reaction": "AlBr(g) → AlBr*", "rev-vdW-DF2": -2.73, "r²SCAN+rVV10": -3.22, "optB88-vdW": -2.69, "RPBE": -2.41, "range": "0.81 eV, 29% of their mean size (0.53 eV without RPBE)", "signs": "agree"}, "formation_energy_eV": {"reaction": "Al(solid) + HBr(g) → AlBr* + 0.5 H2(g)", "rev-vdW-DF2": -2.35, "r²SCAN+rVV10": -2.47, "optB88-vdW": -2.5, "RPBE": -2.1, "range": "0.40 eV, 17% of their mean size (0.15 eV without RPBE)", "signs": "agree"}, "desorption": {"about": "Whole, by detailed balance with an ideal gas, assuming that every collision sticks with no barrier, on 15 sites a nm². It may react sooner. The adsorbate's atoms vibrate harmonically on a rigid slab, with imaginary modes and those under 50 cm⁻¹ raised to that, which understates the entropy of what is loosely bound.", "°C": [200, 300, 400], "rev-vdW-DF2_zero_point_change_on_adsorbing_eV": 0.04, "free_energy_of_adsorption_at_10_Pa_eV": {"rev-vdW-DF2": [-1.54, -1.3, -1.07], "r²SCAN+rVV10": [-2.03, -1.79, -1.55], "optB88-vdW": [-1.5, -1.26, -1.03], "RPBE": [-1.22, -0.98, -0.75]}, "log10_rate_constant_per_s": {"rev-vdW-DF2": [-12.5, -7.6, -4.2], "r²SCAN+rVV10": [-17.7, -11.9, -7.8], "optB88-vdW": [-12.1, -7.2, -3.9], "RPBE": [-9.1, -4.8, -1.8], "range": [8.6, 7.1, 6.0], "range_without_RPBE": [5.6, 4.7, 3.9]}}, "in_rev-vdW-DF2": {"bonded": "Al to 4 Mo", "bonds_to_the_slab_Å": {"Al1–Mo(s)": [2.63, 2.63, 2.98, 2.98]}, "own_bonds_Å": {"Al1–Br2": 2.27}, "bader_charge_e": 0.3, "bader_charges_e": {"Al1": 1.07, "Br2": -0.76}, "work_function_eV": {"clean": 4.84, "with_it": 5.28}, "d_band_centre_of_the_bonded_atoms_when_clean_eV": -0.21, "largest_move_of_a_slab_atom_Å": 0.07, "wavenumbers_cm-1": "24 26 100 123 153 460", "poses_and_their_eV_above_it_on_the_structures_mesh": [["Al to 4 Mo", 0.0], ["Al to 4 Mo; Br to 1 Mo", 0.19]], "structure_Å": "Al1 0.00 0.00 2.06; Br2 0.00 0.00 4.33; Mo(s) -1.80 1.27 0.06; Mo(s) -0.93 -1.32 -0.01; Mo(s) 0.93 1.32 -0.01; Mo(s) 1.80 -1.27 0.06"}, "doubts": ["Some of these results are doubtful; see the notes after them."], "notes_on_the_results": {"doubts": ["In DFT 1 of its 3 starts didn't stay whole, and the lowest of those became Al* + Br*, so this minimum may be a high and short-lived one, whose energy is no guide to how strongly the face binds it."]}, "run_times": ["a search for a fragment's poses with the learned potential PET-MAD (66 atoms): 92 s on 16 vCPUs (AMD EPYC).", "relaxations with a learned potential, and not DFT (66 atoms): 4 s on one shared H100.", "rev-vdW-DF2 relaxation of a slab, 4 runs (64 to 66 atoms): 29 to 324 s each on 16 vCPUs (AMD EPYC, Intel Xeon).", "rev-vdW-DF2 single point on a slab, with a search for lower electronic states, 3 runs (64 to 66 atoms): 20 to 791 s each on 16 vCPUs (AMD EPYC, Intel Xeon).", "r²SCAN+rVV10 single point on a slab, with a search for lower electronic states, 2 runs (64 to 66 atoms): 162 to 166 s each on 16 vCPUs (AMD EPYC).", "optB88-vdW single point on a slab, with a search for lower electronic states, 2 runs (64 to 66 atoms): 41 to 143 s each on 16 vCPUs (AMD EPYC, Intel Xeon).", "RPBE single point on a slab, with a search for lower electronic states, 2 runs (64 to 66 atoms): 45 to 120 s each on 16 vCPUs (AMD EPYC, Intel Xeon).", "rev-vdW-DF2 force constants of an adsorbate by finite differences in the DFT code (66 atoms): 228 s on 16 vCPUs (AMD EPYC)."]}